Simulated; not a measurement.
{"formula": "Rb3Ce3GeS8", "space_group": "R-3m", "property": "electric field gradients and quadrupole couplings", "method": {"name": "r²SCAN+rVV10", "program": "dft", "known_error": "In our tests on 74 crystals, none a known magnet or with a U, 83 quadrupole couplings lay typically 10% from the measured ones, but small ones can be far off, and in four salts with nearly degenerate d orbitals Fe's Mössbauer splittings were mostly 1.6 to 3 times too large."}, "notes": ["The gradients are for atoms at rest. Vzz is the tensor's principal value of largest size. A coupling is the size of eQVzz/h, for the isotope's tabulated quadrupole moment Q (Stone, IAEA, INDC(NDS)-0833, 2021). A site's number counts its element's sites in the structure's order.", "Spin–orbit coupling is left out, which can move the gradients at and beside Ce. In our tests it moved some heavy elements' by next to nothing, and Bi's in Bi₂Se₃ by over half.", "The gradients are those of the magnetic state, whose order, uneven filling of the orbitals or slight distortion can give a site a gradient or an asymmetry that the structure's symmetry forbids. Where it makes a site's atoms differ, the largest is given. An NQR line leaves out the hyperfine field of that order, which would split it.", "The remaining notes are on the crystal's structure and ground state.", "r²SCAN leaves the 4f electron of trivalent Ce at the Fermi level, which can make an insulator a metal. A partly filled 4f shell has several states in r²SCAN, and a calculation can end in one that is up to 0.1 eV per atom above the lowest.", "r²SCAN+rVV10 can give a metal moments that are too large, or that the real one lacks, and can choose the wrong order."], "caution": "Some of these results are doubtful; see the notes after them.", "structure": {"cell": {"a": 8.185, "c": 22.836}, "sites": [["Rb", "9d", 0.5, 0, 0.5], ["Ce", "9e", 0.5, 0, 0], ["Ge", "3a", 0, 0, 0], ["S", "6c", 0, 0, 0.2673], ["S", "18h", 0.1659, 0.8341, 0.0615]], "relaxed_in": "r²SCAN+rVV10", "starting_structure": "a calculated one from the Alexandria database"}, "values": {"sites": {"Rb": {"Vzz_1e21_V_per_m2": -5.63, "asymmetry": 0.46, "Vzz_axis": "along c", "isotope": "87Rb", "quadrupole_coupling_size_MHz": 18.2, "highest_NQR_line_MHz": 9.4}, "Ce": {"Vzz_1e21_V_per_m2": null}, "Ge": {"Vzz_1e21_V_per_m2": -1.31, "asymmetry": 0.0, "isotope": "73Ge", "quadrupole_coupling_size_MHz": 6.21, "highest_NQR_line_MHz": 1.03}, "S1": {"Vzz_1e21_V_per_m2": 0.26, "asymmetry": 0.0, "isotope": "33S", "quadrupole_coupling_size_MHz": 0.444, "highest_NQR_line_MHz": 0.222}, "S2": {"Vzz_1e21_V_per_m2": 4.16, "asymmetry": 0.19, "isotope": "33S", "quadrupole_coupling_size_MHz": 6.99, "highest_NQR_line_MHz": 3.51}}}, "ground_state": {"method": "r²SCAN+rVV10", "program": "dft", "energy_above_hull_meV_per_atom": 114, "magnetic_order": "ferromagnetic", "kind_of_order_is_decided_in_this_method": false}, "notes_on_the_results": {"notes": ["In 10²¹ V/m², Vzz comes out as +9.35 (asymmetry 0.51) at Ce. That isn't given as a value, since the f shell may be partly filled, and this calculation can't be relied on for which of its orbitals are filled.", "At Ge, S1 and S2, a coarser mesh of k-points may change the gradient by up to a quarter, or by 0.04 × 10²¹ V/m² where it is small.", "The remaining notes are on the crystal's structure and ground state.", "The magnetic order is undecided, since the lowest states are too close to rank with confidence.", "The ground state's Fermi level lies less than 0.1 eV below a gap of about 0.4 eV, with 2 holes between them for every 15 atoms."]}, "run_times": {"this_property": ["r²SCAN+rVV10 single point with electric field gradients, 2 runs (15 atoms, spin-polarised): 3.2 min (448 k-points) and 3.4 min (6×6×6 k-mesh) on 16 vCPUs (Intel Xeon)."]}}